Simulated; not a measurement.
{"formula": "FeNi4", "space_group": "I4/m", "property": "surface energy and work function", "of": {"face": "(1 2 1)", "termination": "FeNi4, with FeNi4 at 2.02 Å beneath it as cut"}, "method": {"name": "r²SCAN on a slab", "program": "dft", "known_error": "In our r²SCAN tests on four faces of Fe and Ni, work functions were 0.25 to 1.0 eV too low, and Fe's mean surface energy matched measurement; other magnets' are untested."}, "notes": ["The slab was started in the crystal's magnetic order, and no other was tried at the face.", "The surface stress is rough: in our test on one face of a metal, it went from 0.8 to 1.9 N/m with the mesh and the thickness.", "The moments are sizes, for each element's outermost atoms, however deep those lie. Each is within a sphere whose radius is about 0.4 of its atom's shortest bond, so a change in that bond at the face changes the value by that alone.", "The cut breaks 33.8 Ni–Ni (2.47 to 2.49 Å) and 22.5 Fe–Ni (2.47 to 2.49 Å) bonds per nm², for the two new faces together.", "The slab is bare and stoichiometric. A learned potential (PET-OMat) chose its cut and starting positions, from which r²SCAN relaxed it. A reconstruction may have been missed, and no other thickness was tried.", "The remaining notes are on the crystal's structure and ground state.", "r²SCAN puts the magnetic metals Cr, Fe and Co too low in energy beside many of their compounds, so one that has been made can seem unstable, most of all where that element is among its competing phases.", "r²SCAN can give a metal moments that are too large, or that the real one lacks, and can choose the wrong order."], "structure": {"cell": {"a": 5.539, "c": 3.514}, "sites": [["Fe", "2a", 0, 0, 0], ["Ni", "8h", 0.1985, 0.3991, 0]], "relaxed_in": "r²SCAN", "starting_structure": "a calculated one from the Alexandria database", "slab": {"atoms": 30, "thickness_A": 12.1, "surface_cell": {"a": 4.29, "b": 6.57, "gamma": 70.8}}}, "values": {"surface_energy_J_per_m2": 2.15, "work_function_eV": 4.97, "tensile_surface_stress_averaged_over_directions_N_per_m": 2.3, "outer_atoms_move_out_from_slab_middle_A": {"Ni": -0.04, "Fe": 0.0}, "moment_within_spheres_of_topmost_atoms_μB": {"Ni": 0.83, "Fe": 3.23}, "their_moment_within_spheres_in_the_crystal_μB": {"Ni": 0.77, "Fe": 3.09}}, "measured": ["Measured on Ni80Fe20 (Fm-3m): work function 5 eV."], "ground_state": {"method": "r²SCAN", "program": "dft", "energy_above_hull_meV_per_atom": 44, "magnetic_order": "ferromagnetic"}, "run_times": {"this_property": ["The learned potential PET-OMat, first guess at the structure, which DFT may not use (5 atoms): 8 s on 4 vCPUs (AMD EPYC).", "The learned potential PET-OMat, screening and relaxations of candidate slabs, 3 runs (at most 96 atoms): from 36 s (1 face) to 1.7 min (15 faces) on 16 vCPUs (AMD EPYC), summing to 2.9 min.", "r²SCAN relaxation in a fixed cell (30 atoms, 54 k-points, spin-polarised, cell with vacuum, 4 steps): 2.9 min on 16 vCPUs (Intel Xeon).", "r²SCAN relaxation in a fixed cell (20 atoms, 81 k-points, spin-polarised, cell with vacuum, 5 steps): 8 s on one H100 GPU.", "r²SCAN single point (30 atoms, 117 k-points, spin-polarised, cell with vacuum): 7 s on one H100 GPU.", "r²SCAN single point, 2 runs (5 atoms, spin-polarised): 2.0 min (3,718 k-points) and 5.6 min (3,861 k-points) on 4 vCPUs (Intel Xeon).", "r²SCAN single point (20 atoms, 169 k-points, spin-polarised, cell with vacuum): 2.5 min on 16 vCPUs (AMD EPYC).", "r²SCAN relaxation in a fixed cell, 2 runs (spin-polarised, cell with vacuum): 35 s (15 atoms, 121 k-points, 4 steps) and 3.8 min (40 atoms, 45 k-points, 5 steps) on 16 vCPUs (AMD EPYC).", "r²SCAN single point, 4 runs (spin-polarised): from 44 s (15 atoms, 256 k-points, cell with vacuum) to 3.9 min (40 atoms, 91 k-points, cell with vacuum) on 16 vCPUs (AMD EPYC), summing to 6.9 min.", "Together these used 5.8 vCPU-hours and 15 s of an H100.", "These runs were for 4 cuts of its faces together."]}}